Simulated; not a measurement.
{"formula": "Sc2InSb", "space_group": "I-4m2", "property": "optical response and colour of a metal", "method": {"name": "r²SCAN", "program": "dft", "known_error": "In our tests on 21 metals, its reflectance near 633 nm missed the measured one by 4 percentage points in the median, but by 19 to 28 in copper, TiN and AuAl₂, and in an earlier test by 38 in VN."}, "notes": ["The spectrum is that of independent particles, without local fields or spin–orbit coupling. The free electrons' damping isn't calculated, but taken as 0.1 eV. The transitions between bands are smeared by 0.1 eV, and their lifetimes, which would smooth peaks and dips, are left out.", "A reflectance is a flat surface's at normal incidence, and the colour is that of its mirror reflection in daylight. They and ε are means over polarisations. The film is free-standing and has that mean ε, and the sunlight is AM1.5G. The sphere is far smaller than the wavelength, and a value for a range is a mean over photon energy. The dip is the lowest clear local minimum from 390 to 750 nm, and its place is only rough.", "The lowest plasmon is taken as the first energy at which ε₁ rises through zero with an ε₂ under 2, or under 5 if that zero is sharp. The strongest peak of energy loss can lie far higher. Over 8 eV ε₁ often grazes zero, so the plasmon can be many eV wide, and another zero could have counted. Its energy hasn't been tested against measurement."], "values": {"unscreened_plasma_energy_of_free_electrons_eV": 3.35, "least_unscreened_plasma_energy_over_polarisations_eV": 2.63, "polarisation_of_plasmon_and_onset": "across c", "lowest_plasmon_eV": 14.23, "interband_onset_eV": null, "reflectance_percent": {"450 nm": 53, "550 nm": 50, "633 nm": 51, "650 nm": 52}, "permittivity_at_633_nm": {"ε1": 3.5, "ε2": 22}, "dip_in_reflectance": {"wavelength_nm": 570, "reflectance_percent": 49}, "interband_ε2": {"0.5 eV": 17, "0.75 eV": 24, "1 eV": 23, "1.25 eV": 25, "1.5 eV": 25, "2 eV": 21, "3 eV": 18, "5 eV": 8.4}, "colour_CIELAB": {"L*": 76, "a*": 1, "b*": -2, "C*": 2}, "sunlight_absorbed_by_an_opaque_piece_percent": 47, "daylight_through_a_10_nm_film_percent": 22, "width_of_hyperbolic_range_eV": 0.0, "absorption_of_a_small_sphere_in_water_um2_per_um3": {"400 to 700 nm": 12, "700 to 1350 nm": 5.0}, "mean_interband_ε2_from_800_to_2500_nm": 24}, "structure": {"cell": {"a": 4.215, "c": 10.246}, "sites": [["Sc", "2a", 0, 0, 0], ["Sc", "2c", 0, 0.5, 0.25], ["In", "2b", 0, 0, 0.5], ["Sb", "2d", 0, 0.5, 0.75]], "relaxed_in": "r²SCAN", "starting_structure": "a calculated one from the Alexandria database"}, "ground_state": {"method": "r²SCAN", "program": "dft", "energy_above_hull_meV_per_atom": 140, "magnetic_order": "none"}, "notes_on_the_results": {"notes": ["The free electrons' plasma energy is 3.35 eV (3.7 across c and 2.6 along c). The plasmon is given for light polarised across c, where the crystal conducts best. That polarisation's ε₁ first rises through zero at 0.74 eV, but with an ε₂ of 28 that is too damped to count as a plasmon. The lowest zero that is sharp, or has little loss, is the plasmon at 14.23 eV.", "Up to 8 eV, the mean ε₂ of the transitions between bands has a local peak of 27 at 1.4 eV. For light polarised across c, the ε₂ of the transitions between bands is already over 1 at 0.3 eV, the lowest energy that is looked at, so no onset is given. A clear window, in which it stays under 1 just above the plasmon, is looked for only where the plasmon lies under 5 eV.", "At 633 nm, by axis, ε is 3.8 + 16i across c and 3.0 + 35i along c. Depending on the polarisation, it reflects 46% across c and 61% along c, a contrast of 15 points.", "The absorption of a small sphere of it in water has no strong, clear peak between 0.5 and 5 eV, but rises to 62 μm² per μm³ by 5 eV. The sphere's plasmon needs ε₁ near −3.5 and a small ε₂.", "From 2.32 eV to 4.23 eV, ε₁ is negative for one polarisation and positive for another, and that is the widest of several such stretches. But to count as hyperbolic it has to be larger in size than ε₂ in both, and no such range is 0.05 eV wide. Within that stretch it comes nearest at 2.73 eV, where ε is 4.3 + 18i across c and −6.3 + 25i along c."]}, "run_times": {"this_property": ["r²SCAN single point with independent-particle optics (4 atoms, 600 k-points, 63 bands, k·p interpolation between the k-points): 33 s on 4 vCPUs (Intel Xeon)."]}}